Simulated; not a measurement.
{"formula": "W2RhIr2B5", "space_group": "Imm2", "property": "electric field gradients and quadrupole couplings", "method": {"name": "r²SCAN", "program": "dft", "known_error": "These runs use's own PAW data, which differ from the ground state's."}, "notes": ["The gradients are for atoms at rest. Vzz is the tensor's principal value of largest size. A coupling is the size of eQVzz/h, for the isotope's tabulated quadrupole moment Q (Stone, IAEA, INDC(NDS)-0833, 2021). A site's number counts its element's sites in the structure's order.", "Spin–orbit coupling is left out, which can move the gradients at and beside W and Ir. In our tests it moved some heavy elements' by next to nothing, and Bi's in Bi₂Se₃ by over half.", "We haven't compared a gradient at W with measurement, so the known error doesn't cover it."], "values": {"sites": {"W": {"Vzz_1e21_V_per_m2": 11.4, "asymmetry": 0.48}, "Rh": {"Vzz_1e21_V_per_m2": -6.15, "asymmetry": 0.77}, "Ir": {"Vzz_1e21_V_per_m2": 12.8, "asymmetry": 0.46, "Vzz_axis": "along a", "isotope": "191Ir", "quadrupole_coupling_size_MHz": 253, "highest_NQR_line_MHz": 131}, "B1": {"Vzz_1e21_V_per_m2": 0.43, "asymmetry": 0.79, "isotope": "11B", "quadrupole_coupling_size_MHz": 0.424, "highest_NQR_line_MHz": 0.233}, "B2": {"Vzz_1e21_V_per_m2": 0.65, "asymmetry": 0.44, "isotope": "11B", "quadrupole_coupling_size_MHz": 0.636, "highest_NQR_line_MHz": 0.328}, "B3": {"Vzz_1e21_V_per_m2": 0.63, "asymmetry": 0.61, "isotope": "11B", "quadrupole_coupling_size_MHz": 0.615, "highest_NQR_line_MHz": 0.326}}}, "structure": {"cell": {"a": 2.879, "b": 15.688, "c": 4.686}, "sites": [["W", "4d", 0, 0.3488, 0], ["Rh", "2a", 0, 0, 0.499], ["Ir", "4d", 0, 0.0947, 0.0023], ["B", "2b", 0, 0.5, 0.6531], ["B", "4d", 0, 0.2207, 0.8009], ["B", "4d", 0, 0.2215, 0.2005]], "relaxed_in": "r²SCAN", "starting_structure": "a calculated one, made by putting other elements into a structure from the Materials Project or the Crystallography Open Database and relaxing it with the learned potential PET-OMat"}, "ground_state": {"method": "r²SCAN", "program": "dft", "energy_above_hull_meV_per_atom": 12, "magnetic_order": "none"}, "notes_on_the_results": {"notes": ["By Löwdin's projections in the DFT code, Ir's d orbitals hold 7.76 electrons, and dxy + dx²−y² − (dxz + dyz)/2 − dz² is −0.02, with z along the axis of Vzz. These counts move charge from anions to cations, so they compare only between sites with like neighbours, and to about 0.03 electron. A positive imbalance makes Vzz more positive, but uneven p orbitals, which aren't counted, often outweigh it.", "The gradient at Ir is less sure than the known error says.", "At W, Rh, B1, B2 and B3, a coarser mesh of k-points may change the gradient by up to a quarter, or by 0.04 × 10²¹ V/m² where it is small."]}, "run_times": {"this_property": ["r²SCAN single point with electric field gradients (10 atoms, 3,840 k-points): 1.9 min on 4 vCPUs (Intel Xeon).", "r²SCAN single point with electric field gradients on a coarser k-mesh as a check (10 atoms, 1,875 k-points): 2.0 min on 4 vCPUs (Intel Xeon).", "r²SCAN single point (10 atoms, 972 k-points): 51 s on 4 vCPUs (AMD EPYC).", "Together these used 19 vCPU-minutes."]}}